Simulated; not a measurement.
{"formula": "MgV4O10", "space_group": "P-1", "property": "magnetic ground state among collinear orders", "method": {"name": "r²SCAN+U (U = 1 eV on V)", "program": "dft", "known_error": "On oxides and halides with a U in our tests, it told rightly whether a magnet has a net moment or is an antiferromagnet in 158 of 184, missed measured ordered moments by 0.3 μB on average, and gave an order to 10 of 11 that really have none. Its competing phases and elements may have used one too. Put on one zero, their energies agreed within 0.13 meV per atom in nine of ten, but about one magnetic run in fifty ended in another state."}, "notes": ["The moments are spins alone, and a site's is that within a sphere whose radius is about 0.4 of its atom's shortest bond.", "A label such as V1 counts that element's sites, in the structure's order.", "A U can give moments to a compound with one d electron that really has none, as it does the metal SrVO₃, and VO₂, whose ions really pair."], "caution": "Some of these results are doubtful; see the notes after them.", "values": {"magnetic_order": "antiferromagnetic", "kind_of_order_is_decided_in_this_method": true, "net_moment_μB_per_formula_unit": 0.0, "site_moments_μB": {"V1": [0.03, -0.03], "V2": [0.68, -0.68], "O4": [0.09, -0.09]}, "list_of_orders": [{"order": "the ground state's order (spins opposed in none of the V2–V2 pairs at 3.08 Å, none at 4.23 Å, none at 5.22 Å and all at 5.38 Å)", "energy_meV_per_magnetic_atom": -1.3}, {"order": "spins opposed in none of the V2–V2 pairs at 3.08 Å, all at 4.23 Å, none at 5.22 Å and all at 5.38 Å", "energy_meV_per_magnetic_atom": -0.8}, {"order": "spins opposed in none of the V2–V2 pairs at 3.08 Å, none at 4.23 Å, all at 5.22 Å and half at 5.38 Å", "energy_meV_per_magnetic_atom": -0.5}, {"order": "parallel spins", "energy_meV_per_magnetic_atom": 0}, {"order": "spins opposed in all of the V2–V2 pairs at 3.08 Å, none at 4.23 Å, all at 5.22 Å and all at 5.38 Å", "energy_meV_per_magnetic_atom": 0.9}]}, "structure": {"cell": {"a": 5.635, "b": 5.803, "c": 6.577, "alpha": 91.97, "beta": 103.93, "gamma": 103.05}, "sites": [["Mg", "1a", 0, 0, 0], ["V", "2i", 0.1628, 0.5525, 0.2785], ["V", "2i", 0.3941, 0.658, 0.8359], ["O", "2i", 0.0067, 0.251, 0.7813], ["O", "2i", 0.0582, 0.7199, 0.8083], ["O", "2i", 0.295, 0.574, 0.5392], ["O", "2i", 0.3834, 0.1031, 0.1328], ["O", "2i", 0.3946, 0.5749, 0.1287]], "relaxed_in": "r²SCAN+U (U = 1 eV on V)", "starting_structure": "a calculated one from the Materials Project"}, "ground_state": {"method": "r²SCAN+U", "program": "dft", "energy_above_hull_meV_per_atom": 30}, "notes_on_the_results": {"notes": ["By their coarse meshes of k-points, the list's energies can be several meV off.", "The crystal's relaxation moved far from the starting structure.", "The crystal's relaxation began in space group P1 with 15 atoms in the primitive cell, and ended within 0.03 Å of the higher symmetry of space group P-1.", "Another structure of this formula, one from the Materials Project in space group P-1 too but with its atoms arranged differently, lies 10 meV per atom below the crystal.", "Spins are parallel out to 5.22 Å, and opposed in all of the V2–V2 pairs at 5.38 Å and in all at 5.64 Å. The spins form (1 0 −2) layers 1.4 to 1.7 Å apart, two up and two down.", "This is the lowest state found from 22 collinear starts. The list's distances and energies, per magnetic atom, are from rougher runs with fewer k-points, on the structure relaxed from parallel spins. With the two compared states relaxed and with the full k-points, this state lies 1.4 meV per magnetic atom below parallel spins. The list leaves out further states, from +0.1 up. The atoms that count as magnetic here are half of the V.", "The electrons with a U may settle in several states, and this is the lowest that a search found in this cell."]}}